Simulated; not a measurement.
{"formula": "NaBaSbS3", "space_group": "P2_1/c", "property": "Seebeck coefficient against doping and temperature", "of": {"carriers": "holes"}, "method": {"name": "Boltzmann equation at a constant relaxation time, on HSE06's bands with spin–orbit coupling, as our own script fitted them to its levels and r²SCAN's", "program": "The DFT code and BoltzTraP2 26.3.1", "known_error": "In our only tests with gaps over 1 eV in r²SCAN, on three oxides and TiCoSb, whose gaps reach 2.2 eV, it fell short of all 14 measured coefficients, typically by a third. Our checks add no k-points between the lines that a note describes, so a value can occasionally be off by several times what they show, above all where many bands cross near an edge, as in a supercell."}, "notes": ["Each mass is that of one parabolic band with as many holes and the same conductivity or Seebeck coefficient.", "The values without an axis are for grains of all orientations side by side. In so low a symmetry the axes are the conductivity's principal ones, which are found anew at each doping and temperature.", "While one sign of carrier conducts, the coefficient depends on how the relaxation time changes with energy, and not on its length. The second set of values has scattering in proportion to the density of states, which in doped crystals missed measurements by more, nearly always falling short, and sometimes had the wrong sign.", "The highest power factor is sought among the dopings of 10¹⁷ to 10²¹ per cm³ that give the coefficient the carriers' own sign, and leave the Fermi level within 0.5 eV of the gap.", "Doping only moves the Fermi level in the static crystal's bands, which is crude at 10²¹ per cm³. Phonon drag and polarons are left out, and whether the crystal can be so doped or so heated isn't calculated.", "The remaining notes are on the crystal's structure and ground state.", "The gap in r²SCAN+rVV10 is typically 20 to 30% too narrow, by our tests."], "structure": {"cell": {"a": 6.059, "b": 14.215, "c": 7.785, "beta": 105.29}, "sites": [["Na", "4e", 0.2471, 0.2098, 0.0674], ["Ba", "4e", 0.3319, 0.5816, 0.7266], ["Sb", "4e", 0.127, 0.5976, 0.1656], ["S", "4e", 0.1946, 0.0421, 0.8581], ["S", "4e", 0.2414, 0.7175, 0.3924], ["S", "4e", 0.2866, 0.1199, 0.3901]], "relaxed_in": "r²SCAN+rVV10", "starting_structure": "a measured one from the Crystallography Open Database"}, "values": {"net_doping_per_cm3": [1e+18, 1e+19, 1e+20, 1e+21], "seebeck_coefficient_microvolt_per_K": {"300 K": [515, 319, 146, 45], "600 K": [621, 424, 234, 76], "900 K": [677, 479, 284, 105]}, "seebeck_coefficient_with_scattering_by_density_of_states_microvolt_per_K": {"300 K": [449, 254, 80, 12], "600 K": [545, 348, 158, 24], "900 K": [606, 408, 214, 49]}, "seebeck_coefficient_by_axis_microvolt_per_K": {"best conducting": {"300 K": [520, 324, 153, 47], "600 K": [629, 432, 241, 76], "900 K": [680, 482, 286, 101]}, "second": {"300 K": [512, 316, 140, 40], "600 K": [614, 417, 227, 79], "900 K": [674, 476, 282, 112]}, "third": {"300 K": [497, 301, 122, 26], "600 K": [591, 394, 204, 74], "900 K": [661, 463, 271, 124]}}, "conductivity_over_relaxation_time_1e18_per_ohm_m_s": {"300 K": [0.025, 0.25, 2.2, 12], "600 K": [0.018, 0.18, 1.6, 11], "900 K": [0.013, 0.13, 1.2, 8.9]}, "conductivity_over_relaxation_time_by_axis_1e18_per_ohm_m_s": {"best conducting": {"300 K": [0.047, 0.47, 4.3, 28], "600 K": [0.036, 0.36, 3.4, 23], "900 K": [0.027, 0.27, 2.6, 19]}, "second": {"300 K": [0.017, 0.17, 1.5, 7.0], "600 K": [0.011, 0.11, 1.0, 6.2], "900 K": [0.0082, 0.081, 0.77, 5.4]}, "third": {"300 K": [0.011, 0.1, 0.85, 2.5], "600 K": [0.0062, 0.061, 0.54, 2.5], "900 K": [0.0041, 0.04, 0.37, 2.4]}}, "fermi_level_below_the_valence_band_top_eV": {"300 K": [-0.09, -0.03, 0.05, 0.2], "600 K": [-0.25, -0.13, 0.0, 0.18], "900 K": [-0.44, -0.26, -0.08, 0.15]}, "conductivity_mass_in_electron_masses": {"300 K": [1.1, 1.1, 1.3, 2.3], "600 K": [1.6, 1.6, 1.7, 2.7], "900 K": [2.2, 2.2, 2.3, 3.2]}, "seebeck_mass_in_electron_masses": {"300 K": [1.2, 1.2, 1.3, 1.5], "600 K": [1.3, 1.4, 1.4, 1.3], "900 K": [1.4, 1.4, 1.4, 1.3]}, "highest_power_factor_over_relaxation_time_1e10_W_per_m_K2_s": {"300 K": 4.7, "600 K": 10, "900 K": 13}, "doping_at_that_power_factor_per_cm3": {"300 K": 1e+20, "600 K": 3e+20, "900 K": 4e+20}, "seebeck_coefficient_at_that_power_factor_microvolt_per_K": {"300 K": 137, "600 K": 164, "900 K": 179}, "gap_of_these_bands_eV": 2.67}, "ground_state": {"method": "r²SCAN+rVV10", "program": "dft", "energy_above_hull_meV_per_atom": 0, "magnetic_order": "none"}, "notes_on_the_results": {"notes": ["The bands are r²SCAN's, corrected by a fit to HSE06's own levels at 34 k-points. Near the edges the fit misses a point that is left out of it by about 2 meV, on average.", "The bands have a gap of 2.67 eV, against a gap of 2.25 eV in r²SCAN with spin–orbit coupling.", "The sums count the calculated bands' states within 1.2 eV of the band edges, with BoltzTraP2's limit on the Fermi function's argument (fd._FD_XMAX) set to 60. For the second set, our script finds the mean squared velocity at each energy in bins of 0.005 meV, on up to eight randomly shifted k-meshes.", "BoltzTraP2 interpolated the bands from 441 k-points that symmetry leaves distinct, and misses further points near the edges by about 1 meV. The crystal's lattice planes lie up to 14.2 Å apart, so each k-point near a band edge was put on a line of 16 across the zone, at right angles to those planes. As a check, the sums were repeated with lines of half as many, and with a Fourier series that is smoother from one line to the next, each time with other random shifts. That changes the given tables of Seebeck coefficients and conductivities by 5% or less, with a coefficient's size taken as at least 86 μV/K and at most 500."]}, "run_times": {"this_property": ["r²SCAN single point (24 atoms, 20 k-points): 15 s on 4 vCPUs (AMD EPYC).", "r²SCAN single point (24 atoms, 72 k-points): 23 s on 16 vCPUs (AMD EPYC).", "r²SCAN single point with band energies, 3 runs (24 atoms, 20 k-points): from 11 s (bands at 15 k-points) to 26 s (bands at 50 k-points) on 16 vCPUs (AMD EPYC), summing to 51 s.", "r²SCAN+SOC single point with band energies, 5 runs (24 atoms, 20 k-points): from 21 s (bands at 3 k-points) to 2.7 min (bands at 68 k-points) on 16 vCPUs (Intel Xeon), summing to 7.9 min.", "Gaussian-process model of a hybrid's correction to the bands, 3 runs: 1 to 2 s each on 4 vCPUs (Intel Xeon), summing to 4 s.", "HSE06+SOC single point with band energies, 4 runs (24 atoms, 6 k-points, light settings): from 86 s to 3.2 min (both of those: bands at 6 k-points) on 32 vCPUs (Intel Xeon), summing to 9.8 min.", "r²SCAN+SOC single point with band energies, 5 runs (24 atoms, 20 k-points, bands at 63 k-points): 95 s to 8.1 min each on 16 vCPUs (Intel Xeon), summing to 19 min.", "BoltzTraP2, band interpolation and Boltzmann transport, 3 runs (24 atoms, 20 bands): from 17 s (237 irreducible k-points) to 25 s (441 irreducible k-points) on 4 vCPUs (AMD EPYC), summing to 66 s.", "Together these used 13 vCPU-hours."]}}